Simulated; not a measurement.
{"formula": "Ba3Sr2Ca4Mg3Si6O24", "space_group": "P3", "property": "electric field gradients and quadrupole couplings", "method": {"name": "r²SCAN", "program": "dft", "known_error": "In our tests on 74 crystals, 83 quadrupole couplings of various elements lay typically 10% from the measured ones, and within 25% four times in five, though small ones can be far off."}, "notes": ["The gradients are for atoms at rest. Vzz is the tensor's principal value of largest size. A coupling is the size of eQVzz/h, for the isotope's tabulated quadrupole moment Q (Stone, IAEA, INDC(NDS)-0833, 2021). A site's number counts its element's sites in the structure's order.", "The remaining notes are on the crystal's structure and ground state.", "The gap in r²SCAN is typically 20 to 30% too narrow, by our tests."], "values": {"sites": {"Ba1": {"Vzz_1e21_V_per_m2": -11.8, "asymmetry": 0.0, "isotope": "137Ba", "quadrupole_coupling_size_MHz": 67.3, "highest_NQR_line_MHz": 33.6}, "Ba2": {"Vzz_1e21_V_per_m2": -12.4, "asymmetry": 0.0, "isotope": "137Ba", "quadrupole_coupling_size_MHz": 70.6, "highest_NQR_line_MHz": 35.3}, "Ba3": {"Vzz_1e21_V_per_m2": -12.7, "asymmetry": 0.0, "isotope": "137Ba", "quadrupole_coupling_size_MHz": 72.5, "highest_NQR_line_MHz": 36.2}, "Sr1": {"Vzz_1e21_V_per_m2": -3.61, "asymmetry": 0.0, "isotope": "87Sr", "quadrupole_coupling_size_MHz": 26.6, "highest_NQR_line_MHz": 4.44}, "Sr2": {"Vzz_1e21_V_per_m2": -3.17, "asymmetry": 0.0, "isotope": "87Sr", "quadrupole_coupling_size_MHz": 23.4, "highest_NQR_line_MHz": 3.89}, "Ca1": {"Vzz_1e21_V_per_m2": -1.2, "asymmetry": 0.0, "isotope": "43Ca", "quadrupole_coupling_size_MHz": 1.19, "highest_NQR_line_MHz": 0.254}, "Ca2": {"Vzz_1e21_V_per_m2": -0.56, "asymmetry": 0.0, "isotope": "43Ca", "quadrupole_coupling_size_MHz": 0.551, "highest_NQR_line_MHz": 0.118}, "Ca3": {"Vzz_1e21_V_per_m2": -1.51, "asymmetry": 0.0, "isotope": "43Ca", "quadrupole_coupling_size_MHz": 1.49, "highest_NQR_line_MHz": 0.318}, "Ca4": {"Vzz_1e21_V_per_m2": -0.85, "asymmetry": 0.0, "isotope": "43Ca", "quadrupole_coupling_size_MHz": 0.843, "highest_NQR_line_MHz": 0.181}, "Mg1": {"Vzz_1e21_V_per_m2": 0.23, "asymmetry": 0.0, "Vzz_axis": "along c", "isotope": "25Mg", "quadrupole_coupling_size_MHz": 1.08, "highest_NQR_line_MHz": 0.325}, "Mg2": {"Vzz_1e21_V_per_m2": -0.104, "asymmetry": 0.0, "Vzz_axis": "along c", "isotope": "25Mg", "quadrupole_coupling_size_MHz": 0.501, "highest_NQR_line_MHz": 0.15}, "Mg3": {"Vzz_1e21_V_per_m2": -0.093, "asymmetry": 0.0, "Vzz_axis": "along c", "isotope": "25Mg", "quadrupole_coupling_size_MHz": 0.447, "highest_NQR_line_MHz": 0.134}, "Si1": {"Vzz_1e21_V_per_m2": -2.78, "asymmetry": 0.0}, "Si2": {"Vzz_1e21_V_per_m2": -2.82, "asymmetry": 0.0}, "Si3": {"Vzz_1e21_V_per_m2": -2.86, "asymmetry": 0.0}, "Si4": {"Vzz_1e21_V_per_m2": -2.43, "asymmetry": 0.0}, "Si5": {"Vzz_1e21_V_per_m2": -2.42, "asymmetry": 0.0}, "Si6": {"Vzz_1e21_V_per_m2": -2.42, "asymmetry": 0.0}, "O1": {"Vzz_1e21_V_per_m2": 3.59, "asymmetry": 0.0, "isotope": "17O", "quadrupole_coupling_size_MHz": 2.23, "highest_NQR_line_MHz": 0.668}, "O2": {"Vzz_1e21_V_per_m2": 4.14, "asymmetry": 0.0, "isotope": "17O", "quadrupole_coupling_size_MHz": 2.56, "highest_NQR_line_MHz": 0.769}, "O3": {"Vzz_1e21_V_per_m2": 3.58, "asymmetry": 0.0, "isotope": "17O", "quadrupole_coupling_size_MHz": 2.22, "highest_NQR_line_MHz": 0.665}, "O4": {"Vzz_1e21_V_per_m2": 4.38, "asymmetry": 0.0, "isotope": "17O", "quadrupole_coupling_size_MHz": 2.71, "highest_NQR_line_MHz": 0.814}, "O5": {"Vzz_1e21_V_per_m2": 4.31, "asymmetry": 0.0, "isotope": "17O", "quadrupole_coupling_size_MHz": 2.67, "highest_NQR_line_MHz": 0.8}, "O6": {"Vzz_1e21_V_per_m2": 4.47, "asymmetry": 0.0, "isotope": "17O", "quadrupole_coupling_size_MHz": 2.77, "highest_NQR_line_MHz": 0.831}, "O7": {"Vzz_1e21_V_per_m2": 4.19, "asymmetry": 0.09, "isotope": "17O", "quadrupole_coupling_size_MHz": 2.6, "highest_NQR_line_MHz": 0.777}, "O8": {"Vzz_1e21_V_per_m2": 4.19, "asymmetry": 0.3, "isotope": "17O", "quadrupole_coupling_size_MHz": 2.6, "highest_NQR_line_MHz": 0.765}, "O9": {"Vzz_1e21_V_per_m2": 4.34, "asymmetry": 0.31, "isotope": "17O", "quadrupole_coupling_size_MHz": 2.68, "highest_NQR_line_MHz": 0.791}, "O10": {"Vzz_1e21_V_per_m2": 4.26, "asymmetry": 0.1, "isotope": "17O", "quadrupole_coupling_size_MHz": 2.64, "highest_NQR_line_MHz": 0.79}, "O11": {"Vzz_1e21_V_per_m2": 4.2, "asymmetry": 0.11, "isotope": "17O", "quadrupole_coupling_size_MHz": 2.6, "highest_NQR_line_MHz": 0.779}, "O12": {"Vzz_1e21_V_per_m2": 4.35, "asymmetry": 0.11, "isotope": "17O", "quadrupole_coupling_size_MHz": 2.69, "highest_NQR_line_MHz": 0.806}}}, "structure": {"cell": {"a": 5.449, "c": 20.647}, "sites": [["Ba", "1a", 0, 0, 0], ["Ba", "1a", 0, 0, 0.3302], ["Ba", "1a", 0, 0, 0.6644], ["Sr", "1b", "1/3", "2/3", 0.5495], ["Sr", "1b", "1/3", "2/3", 0.8856], ["Ca", "1b", "1/3", "2/3", 0.2184], ["Ca", "1c", "2/3", "1/3", 0.1121], ["Ca", "1c", "2/3", "1/3", 0.4425], ["Ca", "1c", "2/3", "1/3", 0.7766], ["Mg", "1a", 0, 0, 0.1661], ["Mg", "1a", 0, 0, 0.4961], ["Mg", "1a", 0, 0, 0.8317], ["Si", "1b", "1/3", "2/3", 0.0773], ["Si", "1b", "1/3", "2/3", 0.4047], ["Si", "1b", "1/3", "2/3", 0.741], ["Si", "1c", "2/3", "1/3", 0.2556], ["Si", "1c", "2/3", "1/3", 0.5881], ["Si", "1c", "2/3", "1/3", 0.9234], ["O", "1b", "1/3", "2/3", 0], ["O", "1b", "1/3", "2/3", 0.3272], ["O", "1b", "1/3", "2/3", 0.6637], ["O", "1c", "2/3", "1/3", 0.0013], ["O", "1c", "2/3", "1/3", 0.3335], ["O", "1c", "2/3", "1/3", 0.666], ["O", "3d", 0.1147, 0.3549, 0.1088], ["O", "3d", 0.1204, 0.3531, 0.7726], ["O", "3d", 0.123, 0.3534, 0.4369], ["O", "3d", 0.3502, 0.1978, 0.5558], ["O", "3d", 0.3499, 0.1989, 0.8913], ["O", "3d", 0.3551, 0.2391, 0.2238]], "relaxed_in": "r²SCAN", "starting_structure": "a calculated one from the Materials Project"}, "ground_state": {"method": "r²SCAN", "program": "dft", "energy_above_hull_meV_per_atom": 5, "magnetic_order": "none"}, "run_times": {"this_property": ["r²SCAN single point with electric field gradients (42 atoms, 98 k-points): 23 s on 16 vCPUs (AMD EPYC)."]}}